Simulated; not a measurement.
{"formula": "Y4Si2O7S3", "space_group": "I4_1/amd", "property": "point defect", "of": {"defect": "F on S's site", "site": ["S", "4a", 0, 0.75, 0.125]}, "method": {"name": "HSE06 supercell at one k-point, with the atoms held where r²SCAN left them after a search in PBEsol, and corrected for its size", "program": "VASP 6.6.1, with our DFT code for the band gap and the permittivities, and pydefect 0.10.1 for the correction"}, "notes": ["Charges from +1 to −1 were calculated, in a supercell of 64 atoms whose images lie 10.7 Å apart. There, at one mean-value k-point, away from Γ, VASP relaxed twelve defect structures with PBEsol, and then, with r²SCAN, the best at each charge that the defect held. A relaxation stops, often at its first step in the second functional, once it is predicted to gain under 4 meV more in the first or 8 meV in the second, and that gain is counted. One that runs out of steps may have up to 50 meV left. The size correction (after Kumagai and Oba) uses a static permittivity of 16.4 to 19.5 by axis. Of three sites it is on the one that is lowest at a charge of +1, by 0.67 and 0.78 eV in PBEsol. Its other charges were started only there, and on another site its levels may differ.", "Only the nearest neighbours are listed, so longer bonds may be left out.", "The remaining notes are on the crystal's structure and ground state.", "The gap in r²SCAN is typically 20 to 30% too narrow, by our tests."], "caution": "Some of these results are doubtful; see the notes after them.", "structure": {"origin_choice": 2, "cell": {"a": 11.674, "c": 13.638}, "sites": [["Y", "16g", 0.1718, 0.4218, 0.875], ["Y", "16h", 0, 0.0136, 0.3409], ["Si", "16h", 0, 0.1249, 0.0961], ["O", "8e", 0, 0.25, 0.1482], ["O", "16h", 0, 0.0178, 0.1738], ["O", "32i", 0.1224, 0.1089, 0.0415], ["S", "4a", 0, 0.75, 0.125], ["S", "4b", 0, 0.25, 0.375], ["S", "16f", 0.3535, 0, 0]], "relaxed_in": "r²SCAN", "starting_structure": "a measured one from the Crystallography Open Database"}, "values": {"host_band_gap_eV": 3.53, "stable_charges": [1, 0], "transition_levels": [{"charges": "+1/0", "above_valence_band_eV": 3.47, "below_conduction_band_eV": 0.06, "kind": "shallow donor"}]}, "ground_state": {"method": "r²SCAN", "program": "our DFT code", "energy_above_hull_meV_per_atom": 0, "magnetic_order": "none"}, "notes_on_the_results": {"notes": ["VASP then ran HSE06 on two of the defect's structures and on the perfect cell, with the atoms held. Those are the states that were stable in r²SCAN or might become so, and the hybrid hasn't tested any other charge. The valence-band top is the perfect cell's highest level, moved by r²SCAN's step from its k-point to the true top, and the gap of 3.5 eV is HSE06's by our DFT code.", "As the Fermi level rises through the gap, the defect's charge goes from +1 to 0. (+1/0) is shallow: no deeper state of its electron was found, and a hydrogen-like model with a calculated band mass of 1.5 free-electron masses binds it by roughly 0.061 eV. No negative state was found to be stable in the gap.", "Counting from the valence-band top, the study from r²SCAN's energies, in the same gap, has (+1/0) shallow, about 0.061 eV from the conduction-band bottom by a hydrogen-like model.", "At a charge of +1, it has 2 Y at 2.35 Å, 7 O at 2.62 to 3.20 Å and 3 Si at 3.06 to 3.44 Å, where S had 4 Y at 2.84 Å, 12 O at 3.15 to 3.20 Å and 4 Si at 3.35 Å (of which 2 Y are now 3.52 Å away, 1 Si is now 3.62 Å away and 5 O are now 3.37 to 3.78 Å away), and lies 0.7 Å off the site.", "In HSE06 some of the charge is in a band at a charge of 0, so that state is left out.", "At a charge of −1 the extra electrons spread widely from each of the search's usual starting structures that settled in PBEsol, whose conduction band lies too low. So four distorted starting structures were relaxed again at a k-point where that band lies 0.40 eV higher. None gave a settled structure with those electrons localised in the gap. A DX centre isn't ruled out.", "These further numbers aren't settled. A state at a charge of 0 isn't counted, since some of the charge is in a band. If it is counted, then by HSE06's own states, at +1 and 0, (+1/0) lies 0.03 eV below the conduction-band bottom. The energy of so spread an electron depends on the cell. At its one k-point, the perfect crystal's lowest empty level lies 0.26 eV above the conduction-band bottom, and the electron gains up to 0.14 eV by exchange with itself.", "A shallow level's depth isn't the hybrid's own, since the model takes its mass and permittivity from the study in r²SCAN. HSE06 often makes so wide a gap too narrow, by a few tenths of an eV or, in the widest, by over 2 eV, so levels may lie further from one edge or both than is given, and one just inside the true gap may be missed."], "on_the_method": {"known_error": "Twenty donors' levels were 0.13 eV from measured ones on average, but the eight deeper than 0.1 eV were 0.3 off and the worst 1.2."}}, "run_times": {"this_property": ["Our DFT code, r²SCAN single point (64 atoms, 16 k-points): 24 s on 4 vCPUs (Intel Xeon 6975P-C).", "Our DFT code, HSE06 single point with band energies (64 atoms, 16 k-points, bands at 1 k-point): 4.5 min on 32 vCPUs (AMD EPYC).", "Our DFT code, r²SCAN single point with band energies (64 atoms, 3×3×3 k-mesh, bands at 4 k-points): 14 s on 16 vCPUs (AMD EPYC).", "Our DFT code, r²SCAN DFPT Γ-point phonons, permittivity and Born charges with their ground state (64 atoms, 16 k-points, further k-points of its own for the field's response): 3.7 min on 16 vCPUs (AMD EPYC).", "pydefect, finite-size charge corrections, 12 runs: 2 to 3 s each on 4 vCPUs (AMD EPYC), summing to 28 s.", "Its runs, timed or not, include those on the perfect crystal, and the semilocal search for the defect's structures."]}}